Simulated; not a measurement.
{"fragment": "Ru", "formula": "Ru", "covered_by": "CO*, 4 in the cell, or 3.9 a nm²", "face": "Ru(0001)", "about": "Part of a network of reactions for the thermal atomic layer deposition of Ru on itself. The slab was cut from the crystal at rev-vdW-DF2's lattice (a = 2.711, c = 4.276 Å), and is 6.4 Å thick, with its lowest 50% of atoms held. In rev-vdW-DF2's tests of this slab with Cl, CO and an adatom, a finer k-mesh than the energies' moved an energy of adsorption by up to 0.01 eV (0.5%), a wider cell (where the site was the same) by 0.01 eV (0.6%), and more held layers by 0.07 eV (3.3%), where the percentages are of those energies' mean size.", "method": "Plane-wave PAW DFT in our DFT code. rev-vdW-DF2 made the structures and vibrations, from starts that learned potentials proposed, and r²SCAN+rVV10, optB88-vdW and RPBE are single points on those structures. optB88-vdW is close kin to rev-vdW-DF2, so their agreement shows little. RPBE has no dispersion, so it binds large fragments too weakly, to the slab and to each other. A star marks what is adsorbed. Energies are electronic, with no zero-point energy unless they say so. PET-MAD ran with D3 dispersion. The slab is Ru64, with its lowest 32 atoms held, in a cell of 1.02 nm² by 22.5 Å, with a dipole correction. Its k-mesh is 2×2 shifted for structures and 3×3 shifted for energies, which are extrapolated from a Gaussian smearing of 0.2 eV. Each energy had a search for lower electronic states. rev-vdW-DF2's also tested for a magnet, and the other methods have spin only where it found one. In a bond or a structure the slab's atoms are marked (s) and the layer's (l), and z is from the slab's highest atom under the layer alone. Atoms count as bonded within 1.22 times the sum of their covalent radii plus 0.1 Å, and hollows of different stacking aren't told apart. Wavenumbers are with the slab held still, so by the reduced mass the stretch of a bond to one of its atoms is too low, by up to about half where that atom is much the lighter. The layer is held still too, so the stretch of a heavy atom's bond to one of its light atoms can be several times too low. The layer's copies are spectators, and whatever the equation names is added to them. Every structure has that same count, which stay whole on the slab but are arranged anew, and its energy is taken against the layer alone, as its own search arranged it, which needn't be the lowest way. What is added can squeeze the spectators into the rest of a small cell, which can cost more than on a wide face at this coverage. Only a metal atom that is added, bare or in a complex, may bond to spectators, and not if one of its ligands is their like. Any other bond to one counts as another species, and so as another step. Whether such a layer would form, or last at a process's temperature, isn't tested here.", "the_layer_alone_in_rev-vdW-DF2": {"copies_by_their_bonds": {"C to 1 Ru": 4}}, "known_errors": ["Against 9 binding energies of H, O and small molecules on Ru, Rh and Ir, derived from measurements, the mean absolute error was 0.33 eV (29% of the mean size) in rev-vdW-DF2, 0.49 (43%) in r²SCAN+rVV10, 0.33 (29%) in optB88-vdW and 0.29 (25%) in RPBE. In rev-vdW-DF2, all of them were too strong. RPBE's error is mostly that of NH₃ and two alkanes, which it binds too weakly or not at all. In rev-vdW-DF2, 7 differences between them of over 0.2 eV (0.61 on average) were 25% off, and 100% had the right sign. So rev-vdW-DF2 missed our pass mark (0.2 eV and 25%, with differences under 50% off and 85% right in sign). Trends between faces are barely tested. No measured case had a halogen, a precursor or a large ligand, or was on Mo or a compound.", "That check is of clean faces. Among spectators only two values were checked, water's binding among O on Ru and CO's barrier to burning among O on Rh (with 0.44 of a layer, against the measured 0.5), and the mean absolute error was 0.18 eV (20% of the mean size) in rev-vdW-DF2, 0.33 (37%) in r²SCAN+rVV10, 0.18 (21%) in optB88-vdW and 0.27 (30%) in RPBE. These are too few for a pass.", "A lower arrangement may exist. A fragment that is no step's reactant has seldom had such a start.", "Of 161 random states and tops on covered faces, a search twice as long from another seed found one lower by over 0.1 eV for 29 (18%), by 1.12 eV at most, and only a higher one for 25. It found one for 1 of the 2 that had none.", "In 14 random cases with no spin in the narrower cells, VASP's r²SCAN+rVV10 gave the saddles' heights over their two ends within 0.008 eV of this program's on average (1.0% of their mean size), and 0.04 eV at worst."], "search": "The learned potential PET-MAD relaxed 72 starts, and then 32 changes to the lowest. Another learned potential relaxed the lowest again. DFT relaxed 5 of the proposed structures.", "reaction": "Ru(solid) → Ru*", "its_energy_eV": {"covered": {"rev-vdW-DF2": 1.47, "r²SCAN+rVV10": 1.54, "optB88-vdW": 1.38, "RPBE": 1.49, "range": "0.16 eV, 11% of their mean size (0.16 eV without RPBE)", "signs": "agree"}, "clean": {"rev-vdW-DF2": 1.34, "r²SCAN+rVV10": 1.37, "optB88-vdW": 1.26, "RPBE": 1.24}}, "rise_from_the_clean_face_eV": {"rev-vdW-DF2": 0.13, "r²SCAN+rVV10": 0.17, "optB88-vdW": 0.13, "RPBE": 0.25, "range": "0.12 eV, 71% of their mean size (0.04 eV without RPBE)", "signs": "agree"}, "in_rev-vdW-DF2": {"bonded": "Ru to 3 Ru", "bonded_on_the_clean_face": "Ru to 3 Ru", "bonds_to_the_slab_Å": {"Ru1–Ru(s)": [2.37, 2.37, 2.37]}, "bader_charge_e": -0.01, "work_function_eV": {"the_layer_alone": 5.94, "with_it": 5.57}, "wavenumbers_cm-1": "116 118 213", "to_the_nearest_spectators_Å": ["Ru1–C(l) 4.27", "Ru1–C(l) 4.30", "Ru1–C(l) 4.31"], "structure_Å": "Ru1 0.00 0.00 1.59; Ru(s) -1.46 -0.86 -0.06; Ru(s) 1.48 -0.84 -0.06; Ru(s) 0.00 1.70 -0.06; C(l) -4.14 -1.02 1.87; C(l) 1.43 4.05 1.89; C(l) 2.83 -3.24 1.89"}, "run_times": ["a search for a fragment's layers with the learned potential PET-MAD (104 atoms): 2,716 s on 16 vCPUs (AMD EPYC).", "anneals by molecular dynamics, and relaxations with a learned potential, and not DFT (72 atoms): 202 s on one shared H100.", "relaxations with a learned potential, and not DFT, 2 runs (72 to 73 atoms): 1 to 5 s each on one shared H100.", "rev-vdW-DF2 relaxation of a slab in our DFT code, 9 runs (72 to 73 atoms): 74 to 645 s each on 16 vCPUs (AMD EPYC, Intel Xeon).", "rev-vdW-DF2 single point on a slab in our DFT code, with a search for lower electronic states, 3 runs (72 to 73 atoms): 20 to 278 s each on 16 vCPUs (AMD EPYC, Intel Xeon).", "a search for a fragment's poses with the learned potential PET-MAD (65 atoms): 34 s on 16 vCPUs (AMD EPYC).", "a search for a fragment's poses among spectators with the learned potential PET-MAD (73 atoms): 246 s on 16 vCPUs (Intel Xeon).", "r²SCAN+rVV10 single point on a slab in our DFT code, with a search for lower electronic states, 2 runs (72 to 73 atoms): 102 to 131 s each on 16 vCPUs (AMD EPYC).", "optB88-vdW single point on a slab in our DFT code, with a search for lower electronic states, 2 runs (72 to 73 atoms): 41 to 52 s each on 16 vCPUs (AMD EPYC).", "RPBE single point on a slab in our DFT code, with a search for lower electronic states, 2 runs (72 to 73 atoms): 32 to 41 s each on 16 vCPUs (AMD EPYC).", "rev-vdW-DF2 force constants of an adsorbate by finite differences in our DFT code (73 atoms): 96 s on 16 vCPUs (AMD EPYC)."]}